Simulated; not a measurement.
{"reaction": "CoCp(cod) → Co(cod) + Cp", "what": "Loss of Cp from (1,5-cyclooctadiene)(cyclopentadienyl)cobalt as a radical, in the gas", "ligands": {"Cp": "cyclopentadienyl", "cod": "1,5-cyclooctadiene"}, "about": "Each species is calculated as one uncharged molecule in vacuum, in its lowest form found, whatever its form in a real solid, liquid or vapour. Molecules are chosen to fill series, and some have never been made.", "series": ["Loss of Cp from MCp(cod) as a radical, in the gas", "Loss of X from Co(cod)X as a radical, in the gas", "Loss of Cp from CoCpZ (Z neutral) as a radical, in the gas"], "method": {"program": "The DFT code, in Gaussian basis sets, with all electrons and scalar relativity (X2C).", "structures": "Shapes, conformers and spins were searched with the learned potential OrbMol-v2. The lowest few of each spin were then relaxed in PBE0-D3(BJ), which also gave the harmonic vibrations. That used x2c-TZVPPall on C and H, and the energies' basis on other atoms.", "energies": "Single points on those structures, each with a search for lower electronic states, in x2c-TZVPPall (quadruple zeta from K on) with added diffuse functions, and with no counterpoise correction. Open shells are unrestricted, and so is a singlet where that lowers it. Each species has the spin that is lowest in ωB97M-V, which is the main method. ωB97M(2) is a double hybrid. Its second-order term can fail badly for a partly filled d shell, above all in the first row.", "CCSD(T)": "On restricted Hartree–Fock orbitals, in x2c-TZVPPall, plus MP2's change on going to x2c-QZVPPall with added diffuse functions. Hf to Hg instead have cc-pwCVTZ-PP and cc-pwCVQZ-PP, with core potentials. The valence is correlated, with any shells just under it, and the rest is frozen. It isn't extrapolated to a complete basis. Where CCSD(T)'s reference wasn't Hartree–Fock's lowest determinant, both runs of MP2 kept that reference, by maximum overlap. ", "thermal_terms": "An ideal gas at 1 bar, of rigid rotors with PBE0-D3(BJ)'s unscaled harmonic vibrations. The entropy of modes under about 100 cm⁻¹ is damped by Grimme's formula. Only one conformer counts, so entropies and free energies of floppy molecules are rough. All the methods share these terms, and the spin–orbit shift.", "charges_and_bond_orders": "Intrinsic charges and spin populations come from the DFT code's own form of intrinsic atomic orbitals, and bond orders are Wiberg–Mayer indices in similar orbitals.", "spin_orbit_coupling": "Only degenerate radicals' first-order lowering is counted, from their PBE0 orbitals, or for a free atom from the DFT code's built-in PBE atom."}, "check_against_measurements": "This reaction counts as unchecked, as the check had too few cases like it. On 30 measured transition metals' bond enthalpies (nearly all to F, Cl or methyl, and none of them to Zr or Hf), ωB97M-V is off by a mean of 18 kJ/mol (4.8%), and passes the marks that were set beforehand.", "check_of_the_search": "Of 139 random reactions that were searched again, with 2.5 times the effort and other random starts, 0 of 263 species and 2 of 32 saddles came out over 4 kJ/mol lower. The largest fall in a barrier was 41 kJ/mol (13%). The reaction enthalpies moved by a mean of 0.1 kJ/mol (0.04%). That leaves out 1 whose repeat hadn't ended.", "doubts": ["Some of these results are doubtful; see the notes after them."], "products_less_reactants": {"enthalpy_at_298_K_kJ_per_mol": {"ωB97M-V": 381.8, "PBE0-D3(BJ)": 365.8, "r²SCAN-D4": 395.7, "ωB97M(2)": 523.1, "CCSD(T)": 434.6}, "agreement": "The 5 values agree on its sign. They span 157 kJ/mol, or 41% of ωB97M-V's.", "its_parts_kJ_per_mol": {"ωB97M-V electronic energy": 403.7, "spin–orbit shift": 0.0, "PBE0-D3(BJ) zero-point energy": -27.3, "heating to 298 K": 5.4}, "PBE0-D3(BJ)_entropy_at_298_K_J_per_mol_K": 211, "ωB97M-V_Gibbs_energy_at_1_bar_kJ_per_mol": {"298 K": 319, "500 K": 276, "700 K": 232}, "D3(BJ)_dispersion's_part_of_PBE0's_value_kJ_per_mol": 23.3}, "the_broken_bond_in_PBE0-D3(BJ)": {"ligand": "Cp", "binds": "by 5 of its 5 possible donor atoms", "distances_Å": {"Co–C": [2.056, 2.069, 2.088, 2.093, 2.1]}, "sum_of_those_bonds'_orders": 1.14, "ligand's_intrinsic_charge_e": -0.43, "ligand's_Bader_charge_e": -0.32, "electronic_energy_to_part_the_unrelaxed_fragments_kJ_per_mol": 421, "their_relaxation_afterwards_kJ_per_mol": {"the rest": -19, "the ligand": -13}}, "ceilings_on_the_rate": {"method": "A rough ceiling, as no path was searched: the equilibrium constant, times the rate at which the two products would rejoin if every collision of hard spheres 5 Å across did so, and at most kT/h. A barrier to rejoining, a change of spin or the need to line up makes the real rate lower, perhaps by powers of ten. It's the forward rate alone, in the high-pressure limit, so a small molecule at a reactor's pressure can be far slower, and a surface far faster. The rates aren't checked against measurements, and an error of 10 kJ/mol changes one 8-fold at 300 °C. The methods share their entropies, whose error can be tenfold too, and isn't in the spread.", "200 °C": {"log10_of_the_rate_per_s": {"ωB97M-V": -21.3, "PBE0-D3(BJ)": -19.5, "r²SCAN-D4": -22.9, "ωB97M(2)": -36.9, "CCSD(T)": -27.1}, "spread_across_methods_in_powers_of_ten": 17.4, "in_ωB97M-V": {"set_by": "the products' parting", "ΔH_kJ_per_mol": 383, "log10_of_the_prefactor_of_exp(−ΔH/RT)_per_s": 20.9}}, "300 °C": {"log10_of_the_rate_per_s": {"ωB97M-V": -14.0, "PBE0-D3(BJ)": -12.5, "r²SCAN-D4": -15.2, "ωB97M(2)": -26.9, "CCSD(T)": -18.8}, "spread_across_methods_in_powers_of_ten": 14.3, "in_ωB97M-V": {"set_by": "the products' parting", "ΔH_kJ_per_mol": 382, "log10_of_the_prefactor_of_exp(−ΔH/RT)_per_s": 20.9}}, "400 °C": {"log10_of_the_rate_per_s": {"ωB97M-V": -8.8, "PBE0-D3(BJ)": -7.6, "r²SCAN-D4": -9.9, "ωB97M(2)": -19.8, "CCSD(T)": -12.9}, "spread_across_methods_in_powers_of_ten": 12.2, "in_ωB97M-V": {"set_by": "the products' parting", "ΔH_kJ_per_mol": 382, "log10_of_the_prefactor_of_exp(−ΔH/RT)_per_s": 20.8}}}, "species": [{"species": "CoCp(cod)", "name": "(1,5-cyclooctadiene)(cyclopentadienyl)cobalt", "formula": "C13H17Co", "spin": "singlet", "spins_tried": ["singlet", "triplet"], "starts_relaxed": {"by the learned potential": 98, "by DFT, until clearly higher": 3}, "in_PBE0-D3(BJ)": {"bonds_to_the_centre": [{"ligand": "Cp", "count": 1, "binds": "by 5 of its 5 possible donor atoms", "distances_Å": {"Co–C": [2.056, 2.069, 2.088, 2.093, 2.1]}, "sum_of_those_bonds'_orders": 1.14, "ligand's_intrinsic_charge_e": -0.43}, {"ligand": "cod", "count": 1, "binds": "by 4 of its 4 possible donor atoms", "distances_Å": {"Co–C": [1.994, 1.996, 2.004, 2.004]}, "sum_of_those_bonds'_orders": 1.91, "ligand's_intrinsic_charge_e": -0.41}], "angles_degrees": {"Cp–Co–cod": [179]}, "centre's_charge_e": {"intrinsic": 0.84, "Bader": 0.64}, "dipole_moment_D": 0.09, "highest_filled_level_eV": -5.48, "orbital_gap_eV": 5.13, "zero_point_energy_kJ_per_mol": 704.6, "entropy_at_298_K_J_per_mol_K": 450, "strongest_harmonic_infrared_bands_[cm⁻¹,km/mol]": [[826, 56], [3005, 136], [3061, 104], [3096, 60], [3158, 65]], "atoms_Å": "Co 0.000 0.000 0.000; C 0.518 -1.325 1.502; C -0.867 -1.044 1.587; C -1.440 -1.424 0.351; C -0.424 -1.995 -0.471; C 0.786 -1.932 0.242; H 1.252 -1.120 2.265; H -1.380 -0.594 2.421; H -2.475 -1.300 0.070; H -0.557 -2.374 -1.471; H 1.753 -2.252 -0.113; C 0.379 1.255 -2.603; C 1.592 1.724 -1.803; C 1.677 0.985 -0.485; C 1.136 1.479 0.713; C 0.367 2.766 0.850; C -0.737 2.862 -0.200; C -1.217 1.480 -0.586; C -0.719 0.773 -1.692; H 0.016 2.039 -3.281; H 0.673 0.416 -3.238; H 2.506 1.557 -2.377; H 1.547 2.800 -1.620; H 2.510 0.296 -0.392; H 1.609 1.147 1.632; H 1.039 3.634 0.809; H -0.085 2.778 1.844; H -1.574 3.447 0.186; H -0.386 3.391 -1.089; H -2.223 1.232 -0.262; H -1.388 0.046 -2.144"}}, {"species": "Co(cod)", "name": "(1,5-cyclooctadiene)cobalt", "formula": "C8H12Co", "spin": "doublet", "⟨S²⟩_in_ωB97M-V": 1.052, "spins_tried": ["doublet", "quartet"], "starts_relaxed": {"by the learned potential": 82, "by DFT, until clearly higher": 3}, "in_PBE0-D3(BJ)": {"bonds_to_the_centre": [{"ligand": "cod", "count": 1, "binds": "by 4 of its 4 possible donor atoms", "distances_Å": {"Co–C": [1.975, 1.975, 1.984, 1.984]}, "sum_of_those_bonds'_orders": 2.02, "ligand's_intrinsic_charge_e": -0.66}], "centre's_charge_e": {"intrinsic": 0.66, "Bader": 0.53}, "centre's_intrinsic_spin_population": 1.54, "dipole_moment_D": 1.28, "highest_filled_level_eV": -4.75, "orbital_gap_eV": 3.62, "zero_point_energy_kJ_per_mol": 472.0, "entropy_at_298_K_J_per_mol_K": 375, "strongest_harmonic_infrared_bands_[cm⁻¹,km/mol]": [[1483, 44], [2998, 120], [3057, 90], [3105, 51], [3122, 64]], "atoms_Å": "Co 0.000 0.000 0.000; C 1.672 -1.766 1.394; C 1.347 -0.649 2.413; C 0.247 0.280 1.948; C 0.495 1.468 1.225; C 1.859 1.944 0.788; C 2.706 0.853 0.092; C 1.869 -0.174 -0.640; C 1.420 -1.372 -0.040; H 1.043 -2.634 1.610; H 2.708 -2.101 1.543; H 1.067 -1.110 3.363; H 2.246 -0.064 2.620; H -0.698 0.224 2.488; H -0.273 2.240 1.277; H 1.708 2.772 0.091; H 2.428 2.360 1.631; H 3.395 1.335 -0.605; H 3.333 0.345 0.828; H 1.928 -0.164 -1.728; H 1.179 -2.195 -0.714"}}, {"species": "Cp", "name": "cyclopentadienyl radical", "formula": "C5H5", "smiles": "[CH]1C=CC=C1", "spin": "doublet", "⟨S²⟩_in_ωB97M-V": 0.767}], "notes_on_the_results": {"doubts": ["ωB97M-V's reaction energy is 53 kJ/mol below CCSD(T)'s 456 (both electronic), so the main value is unsure.", "The reaction energy by ωB97M(2) lies 127 kJ/mol outside the range of ωB97M-V, PBE0-D3(BJ) and r²SCAN-D4. Either side may be wrong, as where one determinant describes a species badly.", "In ωB97M-V, Co(cod) is a mixture of spins (⟨S²⟩ is 1.05, against 0.75 for a pure doublet), and its energy isn't corrected for that.", "The DFT code warned of Co(cod) in CCSD(T) (reference not lowest), so that method's value is less sure."]}, "run_times": ["search over shapes, conformers and spins, with the learned potential OrbMol-v2, 3 runs (10 to 31 atoms): 20 to 586 s each on 4 vCPUs (AMD EPYC).", "PBE0-D3(BJ) relaxations and vibrations, in the DFT code (31 atoms): 582 s on 16 vCPUs (AMD EPYC).", "single points in four functionals, with PBE0's charges and bond orders, in the DFT code (31 atoms): 618 s on 16 vCPUs (AMD EPYC).", "PBE0-D3(BJ) relaxations and vibrations, in the DFT code (21 atoms): 907 s on 8 vCPUs (AMD EPYC).", "single points in four functionals, with PBE0's charges and bond orders, in the DFT code (21 atoms): 641 s on 8 vCPUs (AMD EPYC).", "PBE0-D3(BJ) relaxations and vibrations, in the DFT code (10 atoms): 28 s on 4 vCPUs (AMD EPYC).", "single points in four functionals, with PBE0's charges and bond orders, in the DFT code (10 atoms): 54 s on 4 vCPUs (AMD EPYC).", "CCSD(T) in a triple-zeta basis, and MP2 in a quadruple-zeta one, in the DFT code (31 atoms): 119 s on one H200.", "CCSD(T) in a triple-zeta basis, and MP2 in a quadruple-zeta one, in the DFT code, 2 runs (21 atoms): 273 to 301 s each on one H100.", "CCSD(T) in a triple-zeta basis, and MP2 in a quadruple-zeta one, in the DFT code (10 atoms): 66 s on 8 vCPUs (AMD EPYC).", "PBE0-D3(BJ) single points of the two unrelaxed fragments, in the DFT code (21 atoms): 29 s on 8 vCPUs (AMD EPYC)."]}